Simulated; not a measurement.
{"formula": "ZnInON", "space_group": "Pca2_1", "property": "lattice thermal conductivity", "of": {"temperature_K": 300}, "method": {"name": "the phonons' Boltzmann equation with three-phonon, four-phonon and isotope scattering, and wave-like tunnelling between branches, on forces from r²SCAN", "program": "The DFT code, phono3py 4.13 and FourPhonon 1.3, with our own scripts for the force constants", "known_error": "In our test of r²SCAN near 300 K on 44 crystals that are bonded in three dimensions, it lay typically 13% above single crystals' measured values and 50% above polycrystals', and one in ten was off by a factor of 2."}, "notes": ["The crystal is taken as perfectly ordered, and any mixing of its elements on one kind of site, as in a solid solution, would usually lower the conductivity, and greatly if their masses differ widely.", "The conductivity is a mean over directions, for the perfect lattice as it is at 0 K, whether or not that survives to this temperature.", "The force constants were fitted to the forces in 86 randomly displaced supercells, with Born charges found by perturbation theory with r²SCAN.", "The strongest bonds set the cubic forces' share, which says little of a loosely held atom.", "The carriers' medians are weighted by the heat that each mode carries, and that of the free path needn't be the product of the other two. These medians follow whichever modes still carry the heat, so more scattering can raise them.", "Branches are counted from the lowest at each wavevector.", "The phonons' mesh has 441 wavevectors, and a listed mode's share of the heat is that of all its equivalent wavevectors together. The modes nearest Γ also stand for the longer waves that the mesh misses, so their shares, and those of the lowest frequencies, depend on the mesh.", "Tunnelling between branches is in the conductivity, and is left out of the shares of the heat and of the medians.", "The grains' walls are taken to scatter every phonon. The values by axis within one grain have the bulk crystal's tunnelling.", "Wavevectors q are in the reciprocal axes of the conventional cell.", "The remaining notes are on the crystal's structure and ground state.", "The gap of an oxide of Zn, Cd, In or tetravalent Sn in r²SCAN is often half the real one."], "structure": {"cell": {"a": 5.875, "b": 6.817, "c": 5.464}, "sites": [["Zn", "4a", 0.0842, 0.1222, 0], ["In", "4a", 0.0801, 0.6324, 0.0019], ["O", "4a", 0.0925, 0.1096, 0.6263], ["N", "4a", 0.0721, 0.6387, 0.6116]], "relaxed_in": "r²SCAN", "starting_structure": "a calculated one from the Open Quantum Materials Database"}, "values": {"conductivity_W_per_m_K": 25, "conductivity_by_axis_W_per_m_K": {"a": 25, "b": 23, "c": 27}, "isotopically_pure_conductivity_W_per_m_K": 26, "conductivity_in_100_nm_grains_W_per_m_K": 12, "conductivity_by_axis_within_one_100_nm_grain_W_per_m_K": {"a": 11, "b": 10, "c": 14}, "frequency_below_which_heat_is_carried_in_100_nm_grains_cm-1": {"50%": 95, "90%": 183}, "percent_of_heat_by_the_lowest_three_branches_in_100_nm_grains": 43, "lattice_thermal_diffusivity_mm2_per_s": 10, "isochoric_heat_capacity_MJ_per_m3_K": 2.41, "heat_carriers": {"median_free_path_nm": 120, "median_speed_km_per_s": 2.5, "median_lifetime_ps": 49, "percent_of_heat_capacity_that_carries_half_the_heat": 1.4}, "frequency_below_which_heat_is_carried_cm-1": {"50%": 59, "90%": 151}, "percent_of_heat_by_frequency_cm-1": {"0 to 40": 25, "40 to 60": 25, "60 to 80": 15, "80 to 100": 8, "100 to 120": 6, "120 to 140": 7, "140 to 160": 4, "160 to 180": 3, "180 to 200": 3, "over 200": 3}, "percent_of_heat_by_branch": {"1": 22, "2": 23, "3": 23, "4": 3, "5": 2, "6": 2, "7 to 48": 25}, "modes_that_carry_the_most_heat": [{"branch": 3, "at": "q = (0, 1/7, 0)", "equivalent_wavevectors": 2, "frequency_cm-1": 39, "speed_km_per_s": 5.5, "lifetime_ps": 180, "percent_of_heat": 3.3}, {"branch": 3, "at": "q = (1/7, 0, 0)", "equivalent_wavevectors": 2, "frequency_cm-1": 45, "speed_km_per_s": 5.4, "lifetime_ps": 140, "percent_of_heat": 3.0}, {"branch": 3, "at": "q = (1/7, 1/7, 1/9)", "equivalent_wavevectors": 8, "frequency_cm-1": 69, "speed_km_per_s": 4.8, "lifetime_ps": 62, "percent_of_heat": 2.8}, {"branch": 3, "at": "q = (1/7, 1/7, 0)", "equivalent_wavevectors": 4, "frequency_cm-1": 59, "speed_km_per_s": 5.1, "lifetime_ps": 86, "percent_of_heat": 2.6}, {"branch": 3, "at": "q = (0, 1/7, 1/9)", "equivalent_wavevectors": 4, "frequency_cm-1": 52, "speed_km_per_s": 5.2, "lifetime_ps": 88, "percent_of_heat": 2.5}, {"branch": 3, "at": "q = (1/7, 0, 1/9)", "equivalent_wavevectors": 4, "frequency_cm-1": 57, "speed_km_per_s": 5.2, "lifetime_ps": 79, "percent_of_heat": 2.4}, {"branch": 3, "at": "q = (0, 0, 1/9)", "equivalent_wavevectors": 2, "frequency_cm-1": 39, "speed_km_per_s": 5.7, "lifetime_ps": 120, "percent_of_heat": 2.1}, {"branch": 1, "at": "q = (0, 1/7, 1/9)", "equivalent_wavevectors": 4, "frequency_cm-1": 27, "speed_km_per_s": 2.7, "lifetime_ps": 200, "percent_of_heat": 1.5}], "heat_capacity_weighted_anharmonic_linewidth_percent_of_frequency": 0.8, "cubic_forces_at_classical_thermal_displacements_percent_of_harmonic": 20, "four_phonon_percent_of_heat_carrying_phonons_scattering": 8, "tunnelling_percent_of_conductivity": 1}, "ground_state": {"method": "r²SCAN", "program": "dft", "energy_above_hull_meV_per_atom": 33, "magnetic_order": "none"}, "notes_on_the_results": {"notes": ["The conductivity would be 9% higher without four-phonon scattering, and 1% lower in the relaxation-time approximation.", "Our own correction for the longest sound waves, which phono3py's mesh samples poorly, gives 13% of the conductivity.", "By the fitted force constants, the lowest optical mode at Γ is 84 cm⁻¹, moving the atoms mostly along b, with 60% of its kinetic energy on In and 29% on Zn; and the lowest mode of the waves that double the cell, at q = (0, 1/2, 0), is 54 cm⁻¹, moving the atoms mostly along c, with 79% of its kinetic energy on In and 10% on Zn.", "A separate calculation of its harmonic spectrum, by frozen waves, found no imaginary mode at its own wavevectors."]}, "run_times": {"this_property": ["Drawing of randomly displaced supercells: 2 s on 4 vCPUs (Intel Xeon).", "r²SCAN single point, 82 runs: from 8 s (48 atoms, 9 k-points) to 40 s (80 atoms, 2×2×2 k-mesh) on 16 vCPUs, summing to 23 min.", "r²SCAN single point, 8 runs (48 atoms, 2×2×2 k-mesh): 22 to 27 s each on 4 vCPUs (AMD EPYC), summing to 3.4 min.", "r²SCAN DFPT permittivity and Born charges with their ground state (16 atoms, 200 k-points, further k-points of its own for the field's response): 87 s on 16 vCPUs (AMD EPYC).", "phono3py and FourPhonon, phonon Boltzmann transport with three-phonon scattering and randomly sampled four-phonon processes, after a fit of force constants to given forces (16 atoms, 441 three-phonon q-points): 3.4 min on 16 vCPUs (AMD EPYC).", "Together these used 7.6 vCPU-hours."]}}